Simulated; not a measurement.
{"formula": "NaGeSbO5", "space_group": "C2/c", "property": "refractive index and optical absorption", "method": {"name": "r²SCAN by independent particles, moved to HSE06's gap, without excitons, local fields, phonons or spin–orbit coupling", "program": "dft", "known_error": "In our tests on 54 crystals with direct gaps over 1.2 eV, it missed the refractive index measured below the gap by 3% on average, while Abbe numbers were about a quarter too high, and absorption near the edge was often only half the measured."}, "notes": ["If p, d or f levels of Sb form a band edge, spin–orbit coupling mixes them, which can brighten a weak or forbidden transition, though not one that parity forbids, and can shrink the spread between polarisations.", "The remaining notes are on the crystal's structure and ground state.", "The gap in r²SCAN is typically 20 to 30% too narrow, by our tests."], "caution": "The crystal's structure or ground state is in some doubt; see the notes after the results.", "structure": {"cell": {"a": 6.742, "b": 8.904, "c": 7.248, "beta": 114.75}, "sites": [["Na", "4e", 0, 0.3331, 0.25], ["Ge", "4e", 0, 0.686, 0.25], ["Sb", "4a", 0, 0, 0], ["O", "4e", 0, 0.0785, 0.25], ["O", "8f", 0.1097, 0.2023, 0.6161], ["O", "8f", 0.192, 0.4368, 0.9213]], "relaxed_in": "r²SCAN", "starting_structure": "a measured one from the Crystallography Open Database"}, "values": {"refractive_index_at_long_wavelengths": 1.77, "electronic_permittivity": 3.13, "refractive_index_at_589_nm": 1.8, "refractive_index_at_589_nm_by_polarisation": {"nearly perpendicular to the bc plane": 1.78, "along b": 1.8, "at 5° from c": 1.8}, "birefringence_at_long_wavelengths": 0.019, "birefringence_at_589_nm": 0.02, "abbe_number": 41, "onset_of_direct_absorption_at_1_per_μm_eV": 4.71, "onset_above_band_gap_eV": 0.57, "onset_of_direct_absorption_at_10_per_μm_eV": 5.33, "direct_absorption_at_589_nm_per_μm": 0, "efficiency_of_an_ideal_solar_cell_0.5_μm_thick_by_direct_absorption_percent": 0.0}, "ground_state": {"method": "r²SCAN", "program": "dft", "energy_above_hull_meV_per_atom": 0, "magnetic_order": "none"}, "notes_on_the_results": {"notes": ["Every transition is moved up by 1.11 eV, which makes the least direct gap 4.14 eV, as in HSE06. That is also its band gap.", "The transition across r²SCAN's least direct gap, at Γ, is forbidden or nearly so: its Kane energy 2|p|²/m is under 0.01 eV. The first transition at that point whose mean Kane energy is 1 eV or more lies 0.52 eV higher.", "Direct absorption that is under 1 per μm, but can still matter in a thick piece, begins at the least direct gap of 4.14 eV.", "Some polarisation reaches 1 per μm at 4.66 eV, and at 4.97 eV all of them do, a spread of 0.31 eV. The first polarisation lies at 45° from a and the last along b, 90° apart.", "Up to 11 eV, the mean ε₂, smoothed, has a peak of 1.6 at 6.9 eV.", "The onsets share the error of HSE06's gap. In our tests on crystals other than halides to which it gave 4 to 6 eV, HSE06 missed 14 measured band gaps by 0.4 eV on average, nearly always too narrow, and 28 edges of absorption by as much, either way.", "The remaining notes are on the crystal's structure and ground state.", "Learned potentials relaxed some other structures of this formula and put them higher, and DFT didn't calculate them, so one may still be lower."]}, "run_times": {"this_property": ["HSE06 single point with band energies (16 atoms, 30 k-points, bands at 4 k-points): 23 s on 16 vCPUs (AMD EPYC).", "r²SCAN single point with independent-particle optics, 2 runs (16 atoms, 100 k-points): 20 s (1 k-point for the optics, 25 empty bands) and 5.3 min (45 empty bands) on 4 vCPUs (AMD EPYC).", "Together these used 29 vCPU-minutes."]}}